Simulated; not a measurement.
{"formula": "TiCr2AlC2", "space_group": "P6_3/mmc", "property": "vacancy", "of": {"defect": "C vacancy", "charge": 0}, "method": {"name": "r²SCAN supercell, relaxed in a fixed cell", "program": "dft", "known_error": "In 25 pure metals the vacancy's energy was 0.3 eV from the measured one on average and up to 1.1 eV off; no alloy or metallic compound was checked, and of magnetic compounds only two oxides, whose O vacancies were 0.3 and 0.9 eV too high."}, "notes": ["It is in an antiferromagnetic supercell of 192 atoms that repeats every 11.7 Å.", "In the compound the chemical potential of C is at most its element's, and wherever it is lower, the vacancy costs less by as much.", "The remaining notes are on the crystal's structure and ground state.", "r²SCAN can give a metal moments that are too large, or that the real one lacks, and can choose the wrong order."], "caution": "The crystal's structure or ground state is in some doubt; see the notes after the results.", "structure": {"cell": {"a": 2.937, "c": 17.887}, "sites": [["Ti", "2a", 0, 0, 0], ["Cr", "4f", "1/3", "2/3", 0.1316], ["Al", "2b", 0, 0, 0.25], ["C", "4f", "1/3", "2/3", 0.5737]], "relaxed_in": "r²SCAN", "starting_structure": "a calculated one from the Materials Cloud three-dimensional crystals database, as copied in the data set Massive Atomic Diversity"}, "values": {"formation_energy_with_its_atom_put_in_its_element_eV": 1.36, "the_same_with_no_atom_moved_eV": 1.63, "element_as": "graphite (space group P6_3/mmc)", "change_of_net_moment_muB": 0.9}, "ground_state": {"method": "r²SCAN", "program": "dft", "energy_above_hull_meV_per_atom": 0, "magnetic_order": "antiferromagnetic"}, "notes_on_the_results": {"notes": ["Relaxing moves the nearest atoms: 3 Cr by 0.02 Å outwards on average; 3 Ti by 0.08 Å outwards.", "A learned potential (PET-OMat) gave DFT its first guess, and found no other low minimum by pushing the atoms around this vacancy.", "The remaining notes are on the crystal's structure and ground state.", "A non-collinear magnetic order, of which none was calculated, is likely to be lower.", "In its magnetic order, a distortion shifts atoms by up to 0.01 Å, which is averaged out in the structure that is given."]}, "run_times": {"this_property": ["Choice of a supercell: 2 s on 16 vCPUs (Intel Xeon).", "The learned potential PET-OMat, relaxations of a supercell with a vacancy (191 atoms, 1 defect position): 48 s on 16 vCPUs (Intel Xeon).", "r²SCAN relaxation in a fixed cell, 2 runs (12 k-points, spin-polarised, 5 steps): 6.8 min (191 atoms) and 7.4 min (192 atoms) on 16 vCPUs (AMD EPYC).", "r²SCAN single point, 3 runs (spin-polarised): from 29 s (48 atoms, 48 k-points) to 5.5 min (191 atoms, 12 k-points) on 16 vCPUs, summing to 6.8 min.", "r²SCAN single point (191 atoms, 90 k-points, spin-polarised): 33 min on 32 vCPUs (Intel Xeon).", "Together these used 24 vCPU-hours.", "Its runs, timed or not, include those on the perfect crystal, but not any shared ones behind its element's energy."]}}